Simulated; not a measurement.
{"formula": "KNaWF6", "space_group": "P-31c", "property": "refractive index and optical absorption", "method": {"name": "r²SCAN+U by independent particles, moved to HSE06's gap, without excitons, local fields, phonons or spin–orbit coupling", "program": "dft", "known_error": "We have no test on magnets, and in our tests on 54 other crystals with direct gaps over 1.2 eV, it missed the refractive index measured below the gap by 3% on average."}, "notes": ["In a magnet one shift for all transitions is crude, and those within an ion's own shell, which colour many such crystals, are missing. If p, d or f levels of W form a band edge, spin–orbit coupling mixes them, which can brighten a weak or forbidden transition, though not one that parity forbids.", "Spin–orbit coupling, which is left out, may change the gap and this spectrum.", "The onsets share the error of HSE06's gap. In our one test on a magnet of a 4d or 5d metal HSE06's gap was about 2 eV wider than the measured one, and in 44 magnetic insulators of 3d metals it missed by 0.7 eV on average.", "The remaining notes are on the crystal's structure and ground state.", "The gap in r²SCAN+U may be too narrow, but a U on Mo or W can also open a gap in a crystal that is really a metal.", "The magnetic orders were compared without spin–orbit coupling, which is strong on W, and can change which is lowest.", "r²SCAN+U can choose the wrong magnetic order, or give one to a crystal that really has none."], "caution": "Some of these results are doubtful; see the notes after them.", "structure": {"cell": {"a": 5.709, "c": 11.029}, "sites": [["K", "2b", 0, 0, 0], ["Na", "2c", "1/3", "2/3", 0.25], ["W", "2d", "2/3", "1/3", 0.25], ["F", "12i", 0.0428, 0.3877, 0.6474]], "relaxed_in": "r²SCAN+U (U = 3 eV on W)", "starting_structure": "a calculated one from the Alexandria database"}, "values": {"refractive_index_at_long_wavelengths": 1.44, "electronic_permittivity": 2.09, "refractive_index_at_589_nm": 1.46, "refractive_index_at_589_nm_by_polarisation": {"across c": 1.46, "along c": 1.45}, "birefringence_at_long_wavelengths": 0.017, "birefringence_at_589_nm": 0.015, "abbe_number": null, "onset_of_direct_absorption_at_1_per_μm_eV": 6.12, "onset_above_band_gap_eV": 4.04, "onset_of_direct_absorption_at_10_per_μm_eV": 6.46, "direct_absorption_at_589_nm_per_μm": 0.013, "efficiency_of_an_ideal_solar_cell_0.5_μm_thick_by_direct_absorption_percent": 0.2}, "ground_state": {"method": "r²SCAN+U", "program": "dft", "energy_above_hull_meV_per_atom": 24, "magnetic_order": "ferromagnetic", "kind_of_order_is_decided_in_this_method": false}, "notes_on_the_results": {"notes": ["Every transition is moved down by 0.24 eV, which makes the least direct gap 2.08 eV, as in HSE06. That is also its band gap.", "The transition across r²SCAN+U's least direct gap, at Γ, is forbidden or nearly so: its Kane energy 2|p|²/m is under 0.01 eV. No transition at that point up to 3.0 eV higher has a mean Kane energy of 1 eV.", "Direct absorption that is under 1 per μm, but can still matter in a thick piece, begins at the least direct gap of 2.08 eV.", "Up to 9 eV, the mean ε₂, smoothed by 0.1 eV, has peaks of 1.5 at 6.6 eV, 1.4 at 7.4 eV and 2.7 at 8.5 eV.", "Light of 589 nm lies above the direct gap, so the index there is the real part of a complex one, which we haven't tested and which can change fast with the wavelength. The mean index rises by 0.0077 from 656 to 486 nm, for an Abbe number of 59.7, which doesn't count, since the crystal absorbs at or near those wavelengths.", "Sunlight (AM1.5G) offers 12.8 mA/cm² above the band gap of 2.08 eV, of which a film 500 nm thick on a mirror, with no reflection at its front, absorbs 0.1. With only the radiative loss of a perfect absorber with that gap, a film's efficiency would be 0.2%.", "The remaining notes are on the crystal's structure and ground state.", "The lowest calculated mixture of competing phases rests on the fitted energy of W, with which that metal's compounds are usually off by 0.1 eV for each of its atoms, and seldom by over 0.3. Alloys and other metal-rich compounds of W are left out in r²SCAN+U, and one of them might lower the mixture.", "The magnetic order is undecided, since the lowest states are too close to rank with confidence."]}, "run_times": {"this_property": ["HSE06 single point, 2 runs (18 atoms, 32 k-points, spin-polarised): 21 to 32 s each on 16 vCPUs (AMD EPYC).", "PBEsol+U single point, 2 runs (18 atoms, 12 k-points, spin-polarised): 10 s each on 4 vCPUs (Intel Xeon).", "PBEsol+U search for the lowest filling of the orbitals (18 atoms, 12 k-points, spin-polarised, light settings): 57 s on 4 vCPUs (Intel Xeon).", "r²SCAN+U single point with independent-particle optics (18 atoms, 150 k-points, 75-point k-mesh for the optics, 149 bands, k·p interpolation between the k-points, spin-polarised): 49 s on 16 vCPUs (Intel Xeon).", "r²SCAN+U single point with independent-particle optics (18 atoms, 150 k-points, 1 k-point for the optics, 38 empty bands, spin-polarised): 33 s on 16 vCPUs (Intel Xeon).", "Together these used 41 vCPU-minutes."]}}